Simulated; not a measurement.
{"formula": "Sc3MnC4", "space_group": "Immm", "property": "plasma frequency and Fermi velocity", "method": {"name": "r²SCAN", "program": "The DFT code and BoltzTraP2 26.3.1", "known_error": "In our tests on 28 metals, its plasma frequencies missed the measured ones by 13% in the median and were mostly too high, most of all in the magnets Fe and FeSn, at 1.7 and 2.6 times the measured."}, "notes": ["BoltzTraP2 interpolated the bands from 826 irreducible k-points. The sums over the Fermi surface are at 300 K, without spin–orbit coupling. The plasma frequency is Drude's, unscreened. All electrons are taken to have one mean free path λ, which isn't calculated. Correlations that make electrons heavier are left out.", "These are the figures of the magnetic order that is given, and can change much with that order.", "The remaining notes are on the crystal's structure and ground state.", "r²SCAN can give a metal moments that are too large, or that the real one lacks, and can choose the wrong order."], "values": {"plasma_frequency_eV": 2.56, "rms_fermi_velocity_1e5_m_per_s": 3.51, "resistivity_times_mean_free_path_1e-16_ohm_m2": 27.6, "lowest_plasma_frequency_eV": 1.29, "highest_plasma_frequency_eV": 3.03, "resistivity_times_mean_free_path_along_best_axis_1e-16_ohm_m2": 19.1, "resistivity_times_mean_free_path_along_worst_axis_1e-16_ohm_m2": 109}, "structure": {"cell": {"a": 3.437, "b": 4.413, "c": 12.042}, "sites": [["Sc", "2a", 0, 0, 0], ["Sc", "4j", 0.5, 0, 0.3096], ["Mn", "2c", 0.5, 0.5, 0], ["C", "8l", 0, 0.3346, 0.3749]], "relaxed_in": "r²SCAN", "starting_structure": "a calculated one, made by putting other elements into a structure from the Materials Project or the Crystallography Open Database and relaxing it with the learned potential PET-OMat"}, "ground_state": {"method": "r²SCAN", "program": "dft", "energy_above_hull_meV_per_atom": 0, "magnetic_order": "antiferromagnetic"}, "notes_on_the_results": {"notes": ["The plasma frequency is 3.03 eV along a, 2.97 along b and 1.29 along c, with a root mean square of 2.56. On their own k-mesh, these sums have 0.23 states per eV and atom at the Fermi level.", "The resistivity times λ is 19.1 × 10⁻¹⁶ Ω m² along b, 21.2 along a and 109 along c, with a harmonic mean of 27.6."]}, "run_times": {"this_property": ["r²SCAN single point with band energies, 6 runs (16 atoms, 480 k-points, spin-polarised): from 34 s (bands at 124 k-points) to 57 s (bands at 320 k-points) on 16 vCPUs (AMD EPYC), summing to 4.5 min.", "BoltzTraP2, band interpolation and Boltzmann transport, 3 runs (16 atoms, 12 bands): from 3 s (124 irreducible k-points) to 6 s (826 irreducible k-points) on 4 vCPUs (Intel Xeon), summing to 13 s.", "Together these used 72 vCPU-minutes."]}}